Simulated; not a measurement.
{"material": "amorphous SiO₂/largely crystalline HfO₂ with an oxide layer of 50% Al and 50% Ra", "family": "dipole layers between amorphous silica and largely crystalline hafnia", "design": {"dopant": "Ra", "codopant": "Al", "share": 50}, "added_cations_1e14_per_cm2": {"Al": 3.63, "Ra": 3.63}, "method": "Learned potentials made this structure. NEP89 quenched the two films, and PET-MAD relaxed them, and then, with every mass set to 25 u, melted the middle of the stack at 5000 K, held it at 3200 K for 4.5 ps, cooled it to 1400 K in 9 ps and then to 100 K, and relaxed it. r²SCAN at 500 eV (PAW, Γ point, dipole correction) then relaxed it for up to 12 steps, towards 0.12 eV/Å. Atoms tagged 0 stayed where the potentials put them, and those tagged 2 moved as one body. The undoped stacks' and crystalline oxides' values were calculated beforehand in the DFT code, with the same PAW files. A threshold shift is the vacuum step of a blank, which is the same stack with a layer of HfO₂, less this stack's.", "check_against_measurements": "This method missed its check: for six elements, differences between mean shifts were 0.32 V off, where 0.25 was allowed and predicting no change gives 0.44. That supports a large change's direction, and not its size. The other quantities are unchecked. Measured with Al alone, in other stacks: +40 mV for each 10¹⁴/cm² (Suarez-Segovia et al., IEEE Electron Device Letters), and +0.12 V for 0.56 nm of its oxide (Zheng et al., IEEE Transactions on Electron Devices, 2022). No measured shift was compared for Ra.", "limits": "There is no silicon channel, gate metal or fixed charge, and the layer was put at the interface by hand. The potentials have no explicit long-range electrostatics. PET-MAD's energies favour large dipoles more than r²SCAN's do, so it probably exaggerates differences between layers. The slab's free faces can set its gap. The melt's height is fixed by an assumed volume for each oxide, which the added thickness mostly repeats.", "note": "This is one small glass. Its step scatters from glass to glass by 0.6 to 1.2 V, depending on the layer, so only the mean of many is a prediction. A state's shares are as the DFT code divides it among the atoms, and another division would give other shares.", "zero_of_the_shifts": "The blank only adds HfO₂ to HfO₂, which should shift nothing, yet its vacuum step lies 0.26 ± 0.05 V from that of the stack with no layer, for an unknown cause. So the zero of these shifts is unsure by about that much, and those from the blank were mostly more negative than the measured ones.", "threshold_shift_of_all_cells_V": {"mean": -0.494, "standard_error": 0.077, "cells": 127, "mean_from_the_stack_with_no_layer": -0.227}, "r2SCAN": {"vacuum_step_hafnia_less_silica_eV": -1.217, "slab_gap_eV": 4.059, "highest_filled_state_shares": {"O": 0.93, "Si": 0.01, "Hf": 0.04, "Ra": 0.02, "Al": 0.01}, "lowest_empty_state_shares": {"O": 0.39, "Si": 0.0, "Hf": 0.61, "Ra": 0.0, "Al": 0.0}, "threshold_shift_V": -0.205, "largest_force_left_eV_per_angstrom": 0.113, "dopants": {"Al": {"effective_coordination_number": 4.31, "oxygen_bond_angstrom": 1.792, "share_of_its_oxygens_on_Si": 0.61, "share_of_its_oxygens_on_Hf": 0.39}, "Ra": {"effective_coordination_number": 5.98, "oxygen_bond_angstrom": 2.788, "share_of_its_oxygens_on_Si": 0.62, "share_of_its_oxygens_on_Hf": 0.46}}, "Si_O_Si_bridges": 38, "oxygens_on_one_Si": 20, "O_O_bonds": 0}, "structure_from_the_learned_potentials": {"cell_angstrom": [10.5, 10.5, 29.0], "elements": "O O Si O O O O O O Si Si O Si Si Si O O O Si O O O Si O O O Si Si O O Si O O O Si O Si O O Si O O O O O Si O Si O Si Si O O Si Si Si O O O O O Si O O O O Si Si O O O O Hf Hf O Hf O O Hf O Hf O O Hf Hf O Hf O Hf O O O O O O Hf O O O O O Hf O Hf O O Hf Hf O O Hf O O O O O O O O O Hf O O O O Hf O O Hf Hf Hf O O Hf O Hf Hf O O O O O Hf O O O O Ra O O O O Al Ra Al Al O Ra Ra Al O O", "tags": "100001000111110101000100000111101001000111011101100111001001000100101010111212121111222121222211111122111121212122212122121122121111222222221122111111111111111111", "positions_angstrom": [[5.195, 4.169, 10.12], [2.27, 1.735, 8.372], [4.449, 5.534, 6.174], [8.019, 7.15, 5.181], [8.524, 3.012, 6.406], [0.25, 4.765, 10.542], [5.318, 6.712, 5.433], [0.569, 9.319, 8.622], [6.514, 10.289, 7.672], [2.779, 0.768, 9.575], [3.846, 4.43, 13.574], [5.862, 8.736, 9.824], [2.663, 8.245, 14.818], [4.783, 10.111, 13.907], [6.81, 8.898, 8.489], [2.906, 7.038, 15.88], [5.598, 1.404, 5.809], [8.329, 9.028, 9.105], [6.651, 0.181, 6.074], [6.735, 7.722, 7.379], [9.37, 0.597, 7.825], [4.65, 7.417, 11.775], [8.494, 4.187, 7.518], [1.124, 5.967, 8.297], [9.398, 8.479, 6.872], [2.342, 7.92, 7.15], [1.857, 1.486, 6.784], [9.733, 3.486, 10.202], [3.856, 1.774, 10.332], [2.752, 5.446, 12.982], [0.77, 1.198, 11.729], [7.057, 4.287, 8.219], [9.547, 7.793, 13.288], [2.818, 5.676, 6.08], [5.484, 4.293, 8.564], [1.734, 9.447, 15.304], [4.62, 2.615, 6.306], [8.17, 0.663, 5.637], [8.886, 5.684, 7.102], [5.694, 8.634, 11.446], [3.324, 3.35, 14.636], [7.216, 8.336, 12.017], [1.88, 10.378, 6.552], [5.895, 10.456, 14.968], [1.747, 0.332, 10.735], [1.543, 5.437, 9.814], [4.791, 5.529, 7.769], [3.843, 3.351, 10.698], [5.194, 9.906, 12.334], [1.972, 9.331, 7.785], [1.638, 6.504, 6.83], [10.32, 2.041, 10.701], [2.082, 7.873, 13.347], [7.977, 8.141, 13.48], [9.27, 1.555, 6.502], [6.573, 7.714, 5.759], [2.055, 6.721, 10.626], [0.367, 1.914, 6.225], [4.869, 4.063, 5.574], [9.331, 3.192, 14.54], [4.868, 2.918, 7.908], [9.285, 6.987, 6.22], [3.149, 9.836, 8.777], [8.405, 3.768, 11.008], [9.59, 3.572, 8.546], [6.321, 9.27, 5.287], [10.123, 2.133, 15.467], [9.541, 9.507, 8.128], [4.323, 3.563, 12.256], [3.066, 2.214, 5.987], [2.674, 4.222, 9.997], [0.346, 6.641, 5.829], [1.184, 9.803, 19.589], [8.22, 9.632, 19.669], [6.64, 8.408, 19.996], [3.05, 0.763, 22.281], [5.057, 5.338, 14.173], [8.299, 9.855, 21.803], [4.978, 9.693, 19.657], [6.548, 7.45, 23.816], [9.839, 1.844, 18.607], [9.456, 0.587, 15.622], [10.089, 5.896, 20.16], [6.524, 7.135, 18.327], [10.049, 6.011, 22.293], [3.045, 4.636, 23.766], [8.303, 3.346, 23.389], [6.846, 1.77, 16.645], [4.801, 8.598, 23.387], [5.326, 2.727, 18.865], [1.301, 7.127, 22.0], [4.798, 1.881, 21.996], [4.8, 7.129, 21.998], [3.047, 9.887, 23.749], [7.642, 8.709, 17.635], [7.408, 10.381, 16.303], [8.285, 0.551, 18.213], [1.181, 1.834, 15.148], [6.602, 0.585, 20.175], [10.206, 7.829, 16.041], [10.048, 7.449, 23.815], [3.05, 6.01, 22.293], [5.527, 0.103, 17.978], [1.306, 4.654, 19.71], [3.102, 10.496, 19.979], [9.885, 8.576, 19.33], [6.548, 6.013, 22.29], [10.33, 9.47, 14.493], [10.053, 2.196, 23.809], [4.334, 8.516, 14.47], [8.3, 8.6, 23.388], [0.994, 0.696, 18.214], [8.304, 4.605, 21.81], [1.304, 1.88, 21.991], [1.295, 9.852, 21.802], [4.54, 7.978, 18.631], [6.552, 9.892, 23.759], [5.883, 6.83, 16.499], [4.805, 9.853, 21.803], [10.054, 4.639, 23.767], [10.254, 7.21, 17.877], [3.049, 2.193, 23.816], [7.93, 2.992, 18.816], [2.98, 5.89, 20.102], [4.795, 4.603, 21.81], [4.799, 3.346, 23.391], [9.96, 0.47, 20.226], [6.55, 4.639, 23.761], [3.085, 6.767, 17.919], [4.534, 4.291, 19.661], [8.447, 4.693, 19.704], [6.519, 5.541, 19.939], [8.298, 7.13, 21.998], [10.051, 0.761, 22.283], [6.549, 2.199, 23.812], [1.3, 8.596, 23.387], [6.549, 0.764, 22.284], [3.052, 7.447, 23.819], [10.049, 9.89, 23.758], [8.301, 1.88, 21.996], [2.746, 3.316, 19.431], [10.13, 2.862, 16.93], [1.302, 3.345, 23.389], [1.3, 4.601, 21.808], [1.698, 2.322, 12.463], [0.152, 0.177, 12.866], [1.671, 8.207, 18.425], [7.178, 4.095, 16.053], [1.197, 5.688, 17.906], [7.037, 6.981, 14.106], [10.227, 3.384, 19.792], [3.54, 0.589, 14.005], [5.431, 6.954, 14.87], [6.867, 5.361, 11.739], [2.445, 1.934, 13.968], [6.653, 1.614, 18.524], [8.414, 6.019, 18.081], [3.312, 1.68, 17.239], [0.258, 5.423, 14.036], [2.934, 6.984, 12.07], [8.157, 9.363, 14.53], [4.398, 5.242, 17.945]]}, "structure_after_r2SCAN": {"cell_angstrom": [10.5, 10.5, 29.0], "elements": "O O Si O O O O O O Si Si O Si Si Si O O O Si O O O Si O O O Si Si O O Si O O O Si O Si O O Si O O O O O Si O Si O Si Si O O Si Si Si O O O O O Si O O O O Si Si O O O O Hf Hf O Hf O O Hf O Hf O O Hf Hf O Hf O Hf O O O O O O Hf O O O O O Hf O Hf O O Hf Hf O O Hf O O O O O O O O O Hf O O O O Hf O O Hf Hf Hf O O Hf O Hf Hf O O O O O Hf O O O O Ra O O O O Al Ra Al Al O Ra Ra Al O O", "tags": "100001000111110101000100000111101001000111011101100111001001000100101010111212121111222121222211111122111121212122212122121122121111222222221122111111111111111111", "positions_angstrom": [[5.274, 4.105, 10.125], [2.27, 1.735, 8.372], [4.449, 5.534, 6.174], [8.019, 7.15, 5.181], [8.524, 3.012, 6.406], [0.414, 4.706, 10.479], [5.318, 6.712, 5.433], [0.569, 9.319, 8.622], [6.514, 10.289, 7.672], [2.764, 0.778, 9.588], [3.719, 4.543, 13.544], [5.823, 8.783, 9.773], [2.489, 8.431, 14.639], [4.573, 10.332, 13.738], [6.81, 8.898, 8.489], [2.757, 7.357, 15.828], [5.598, 1.404, 5.809], [8.331, 9.017, 9.1], [6.651, 0.181, 6.074], [6.735, 7.722, 7.379], [9.37, 0.597, 7.825], [4.645, 7.5, 11.733], [8.494, 4.187, 7.518], [1.124, 5.967, 8.297], [9.398, 8.479, 6.872], [2.342, 7.92, 7.15], [1.857, 1.486, 6.784], [9.739, 3.568, 10.181], [3.842, 1.782, 10.349], [2.702, 5.506, 12.78], [0.638, 1.283, 11.653], [7.057, 4.287, 8.219], [9.396, 8.047, 13.405], [2.818, 5.676, 6.08], [5.484, 4.293, 8.564], [1.523, 9.616, 15.065], [4.62, 2.615, 6.306], [8.17, 0.663, 5.637], [8.886, 5.684, 7.102], [5.648, 8.748, 11.398], [3.071, 3.488, 14.549], [7.159, 8.495, 11.969], [1.88, 10.378, 6.552], [5.603, 10.827, 14.823], [1.662, 0.409, 10.7], [1.658, 5.451, 9.759], [4.791, 5.529, 7.769], [3.891, 3.362, 10.711], [5.083, 10.05, 12.194], [1.972, 9.331, 7.785], [1.638, 6.504, 6.83], [10.146, 2.06, 10.615], [2.02, 7.922, 13.186], [7.81, 8.358, 13.493], [9.27, 1.555, 6.502], [6.573, 7.714, 5.759], [2.075, 6.785, 10.526], [0.367, 1.914, 6.225], [4.869, 4.063, 5.574], [9.209, 3.5, 14.233], [4.868, 2.918, 7.908], [9.285, 6.987, 6.22], [3.149, 9.836, 8.777], [8.556, 4.15, 11.045], [9.59, 3.572, 8.546], [6.321, 9.27, 5.287], [9.878, 2.466, 15.264], [9.541, 9.507, 8.128], [4.313, 3.628, 12.279], [3.066, 2.214, 5.987], [2.811, 4.278, 9.912], [0.346, 6.641, 5.829], [0.898, 10.427, 19.496], [7.881, 10.208, 19.541], [6.287, 8.999, 19.923], [2.769, 1.361, 22.17], [4.857, 5.504, 14.221], [8.019, 10.453, 21.692], [4.695, 10.328, 19.525], [6.268, 8.048, 23.705], [9.547, 2.404, 18.461], [9.109, 0.986, 15.456], [9.815, 6.489, 20.061], [6.141, 7.654, 18.244], [9.769, 6.609, 22.182], [2.765, 5.235, 23.655], [8.022, 3.944, 23.278], [6.609, 2.315, 16.429], [4.52, 9.196, 23.276], [5.088, 3.366, 18.703], [1.02, 7.725, 21.889], [4.518, 2.48, 21.885], [4.519, 7.727, 21.887], [2.767, 10.485, 23.638], [7.303, 9.278, 17.618], [7.093, 10.881, 16.175], [8.0, 1.124, 18.084], [0.919, 2.012, 15.036], [6.324, 1.202, 20.054], [9.856, 8.541, 16.213], [9.767, 8.047, 23.704], [2.769, 6.608, 22.182], [5.27, 0.727, 17.851], [1.049, 5.23, 19.609], [2.819, 11.137, 19.882], [9.602, 9.188, 19.345], [6.268, 6.611, 22.179], [10.055, 9.786, 14.535], [9.773, 2.794, 23.698], [4.172, 8.742, 14.318], [8.019, 9.199, 23.276], [0.708, 1.268, 18.089], [8.024, 5.203, 21.699], [1.023, 2.479, 21.88], [1.014, 10.45, 21.691], [4.233, 8.691, 18.41], [6.271, 10.491, 23.648], [5.792, 7.329, 16.359], [4.524, 10.452, 21.692], [9.774, 5.237, 23.656], [9.95, 7.78, 17.955], [2.769, 2.791, 23.705], [7.67, 3.594, 18.637], [2.702, 6.494, 20.016], [4.515, 5.201, 21.699], [4.518, 3.944, 23.28], [9.674, 1.104, 20.116], [6.27, 5.238, 23.65], [2.789, 7.373, 17.875], [4.316, 4.894, 19.564], [8.175, 5.26, 19.603], [6.27, 6.121, 19.921], [8.018, 7.728, 21.887], [9.771, 1.36, 22.172], [6.269, 2.797, 23.701], [1.019, 9.194, 23.276], [6.269, 1.362, 22.173], [2.772, 8.045, 23.708], [9.768, 10.489, 23.647], [8.02, 2.479, 21.885], [2.518, 3.976, 19.217], [9.793, 3.272, 16.689], [1.022, 3.943, 23.278], [1.019, 5.199, 21.696], [1.524, 2.487, 12.324], [-0.028, 0.345, 12.786], [1.406, 8.797, 18.411], [7.351, 4.692, 15.982], [0.929, 6.287, 17.866], [6.87, 7.139, 14.023], [9.964, 3.984, 19.602], [3.277, 0.738, 13.727], [5.238, 7.196, 14.779], [6.682, 5.38, 11.935], [2.196, 2.077, 13.863], [6.384, 2.224, 18.302], [8.132, 6.576, 18.033], [3.055, 2.237, 17.142], [0.039, 5.472, 13.093], [2.94, 7.074, 11.979], [7.838, 9.63, 14.477], [4.361, 6.082, 18.015]]}, "run_times": ["melt and quench of 2 cells with the learned potential PET-MAD, 64 runs (162 atoms): 1,942 to 4,843 s each on 4 vCPUs (AMD EPYC, Intel Xeon).", "r²SCAN relaxation, 128 runs (162 atoms): 213 to 3,487 s each on 16 vCPUs (AMD EPYC, Intel Xeon).", "HSE06 single point, 4 runs (162 atoms): 489 to 642 s each on 16 vCPUs (AMD EPYC)."]}